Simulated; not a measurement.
{"formula": "SrGe", "space_group": "Pnma", "property": "optical response and colour of a metal", "method": {"name": "r²SCAN", "program": "dft", "known_error": "In our tests on 21 metals, its reflectance near 633 nm missed the measured one by 4 percentage points in the median, but by 19 to 28 in copper, TiN and AuAl₂, and in an earlier test by 38 in VN."}, "notes": ["The spectrum is that of independent particles, without local fields or spin–orbit coupling. The free electrons' damping isn't calculated, but taken as 0.1 eV. The transitions between bands are smeared by 0.1 eV, and their lifetimes, which would smooth peaks and dips, are left out.", "A reflectance is a flat surface's at normal incidence, and the colour is that of its mirror reflection in daylight. They and ε are means over polarisations. The film is free-standing and has that mean ε, and the sunlight is AM1.5G. The sphere is far smaller than the wavelength, and a value for a range is a mean over photon energy. The dip is the lowest clear local minimum from 390 to 750 nm, and its place is only rough.", "The lowest plasmon is taken as the first energy at which ε₁ rises through zero with an ε₂ under 2, or under 5 if that zero is sharp. The strongest peak of energy loss can lie far higher. Over 8 eV ε₁ often grazes zero, so the plasmon can be many eV wide, and another zero could have counted. Its energy hasn't been tested against measurement."], "structure": {"cell": {"a": 8.951, "b": 4.164, "c": 6.148}, "sites": [["Sr", "4c", 0.1816, 0.25, 0.1134], ["Ge", "4c", 0.0368, 0.25, 0.6172]], "relaxed_in": "r²SCAN", "starting_structure": "a calculated one from the Alexandria database"}, "values": {"unscreened_plasma_energy_of_free_electrons_eV": 2.13, "least_unscreened_plasma_energy_over_polarisations_eV": 1.62, "polarisation_of_plasmon_and_onset": "along b", "lowest_plasmon_eV": 12.05, "interband_onset_eV": null, "reflectance_percent": {"450 nm": 40, "550 nm": 47, "633 nm": 42, "650 nm": 41}, "permittivity_at_633_nm": {"ε1": 17, "ε2": 12}, "dip_in_reflectance": {"wavelength_nm": 460, "reflectance_percent": 40}, "interband_ε2": {"0.5 eV": 5.3, "0.75 eV": 9.5, "1 eV": 8.7, "1.25 eV": 7.5, "1.5 eV": 5.3, "2 eV": 13, "3 eV": 12, "5 eV": 6.7}, "colour_CIELAB": {"L*": 73, "a*": -5, "b*": 5, "C*": 7}, "sunlight_absorbed_by_an_opaque_piece_percent": 61, "daylight_through_a_10_nm_film_percent": 24, "width_of_hyperbolic_range_eV": 0.0, "absorption_of_a_small_sphere_in_water_um2_per_um3": {"400 to 700 nm": 11, "700 to 1350 nm": 4.6}, "mean_interband_ε2_from_800_to_2500_nm": 7.7}, "ground_state": {"method": "r²SCAN", "program": "dft", "energy_above_hull_meV_per_atom": 15, "magnetic_order": "none"}, "notes_on_the_results": {"notes": ["The free electrons' plasma energy is 2.13 eV (2.2 along a, 2.5 along b and 1.6 along c). The plasmon is given for light polarised along b, where the crystal conducts best. That polarisation's ε₁ first rises through zero at 0.54 eV, but with an ε₂ of 6.7 that is too damped to count as a plasmon. The lowest zero that is sharp, or has little loss, is the plasmon at 12.05 eV.", "Up to 8 eV, the mean ε₂ of the transitions between bands has local peaks of 10 at 0.8 eV and 21 at 2.3 eV. For light polarised along b, the ε₂ of the transitions between bands is already over 1 at 0.3 eV, the lowest energy that is looked at, so no onset is given. A clear window, in which it stays under 1 just above the plasmon, is looked for only where the plasmon lies under 5 eV.", "At 633 nm, by axis, ε is 9.4 + 8.7i along a, 29 + 15i along b and 14 + 13i along c. Depending on the polarisation, it reflects 35% along a, 50% along b and 42% along c, a contrast of 15 points.", "The absorption of a small sphere of it in water has no strong, clear peak between 0.5 and 5 eV, but rises to 79 μm² per μm³ by 5 eV. The sphere's plasmon needs ε₁ near −3.5 and a small ε₂.", "From 2.42 eV to 4.39 eV, ε₁ is negative for one polarisation and positive for another, and that is the widest of several such stretches. But to count as hyperbolic it has to be larger in size than ε₂ in both, and no such range is 0.05 eV wide. Within that stretch it comes nearest at 3.60 eV, where ε is 4.4 + 10i along a, −4.7 + 11i along b and 2.1 + 12i along c.", "The remaining notes are on the crystal's structure and ground state.", "The crystal lies 15 meV per atom above another structure of this formula, a measured one (COD 2311053) in space group Cmcm."]}, "run_times": {"this_property": ["r²SCAN single point with independent-particle optics (8 atoms, 280 k-points, 140-point k-mesh for the optics, 132 bands, k·p interpolation between the k-points): 94 s on 4 vCPUs (AMD EPYC)."]}}